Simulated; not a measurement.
{"formula": "Ca(SH)2", "space_group": "P-3m1", "property": "band gap", "method": {"name": "HSE06, without phonons or spin–orbit coupling, but for the values that name the coupling", "program": "dft", "known_error": "In our tests on crystals other than halides to which it gave 4 to 6 eV, HSE06 missed 14 measured band gaps by 0.4 eV on average, nearly always too narrow, and 28 edges of absorption by as much, either way."}, "notes": ["HSE06's band edges were sought on its k-mesh, at points where the ground state's bands lie at or near their edges, and where its own levels pointed to a narrower gap. So a place that symmetry doesn't fix is usually taken from those bands, and is only rough.", "Coordinates of k are in the reciprocal axes of the conventional cell."], "structure": {"cell": {"a": 4.339, "c": 5.82}, "sites": [["Ca", "1a", 0, 0, 0], ["H", "2d", "1/3", "2/3", 0.4609], ["S", "2d", "1/3", "2/3", 0.2301]], "relaxed_in": "r²SCAN+rVV10", "starting_structure": "a calculated one, made by putting other elements into a structure from the Materials Project or the Crystallography Open Database and relaxing it with the learned potential PET-OMat"}, "values": {"band_gap_eV": 4.54, "gap_type": "indirect", "valence_top_at": "Γ", "conduction_bottom_at": "M", "least_direct_gap_eV": 5.0, "least_direct_gap_at": "near k = (0, 0.02, 0.14)", "band_gap_with_spin_orbit_eV": 4.51}, "ground_state": {"method": "r²SCAN+rVV10", "program": "dft", "energy_above_hull_meV_per_atom": 51, "band_gap_eV": 3.73, "magnetic_order": "none"}, "notes_on_the_results": {"notes": ["The gap with spin–orbit coupling is HSE06's, less the 0.03 eV that the coupling takes from the gap in r²SCAN on this structure."]}, "run_times": {"this_property": ["HSE06 single point with band energies (5 atoms, 72 k-points, bands at 3 k-points): 11 s on 16 vCPUs (Intel Xeon).", "r²SCAN single point, 2 runs (5 atoms): 6 s (108 k-points) and 7 s (525 k-points) on 4 vCPUs (Intel Xeon).", "r²SCAN single point with band energies, 3 runs (5 atoms, 108 k-points): from 6 s (bands at 15 k-points) to 10 s (bands at 104 k-points) on 4 vCPUs (Intel Xeon), summing to 23 s.", "r²SCAN+SOC single point with band energies (5 atoms, 108 k-points, with a search for the band edges over many further k-points): 5 s on 16 vCPUs (Intel Xeon).", "Together these used 6.7 vCPU-minutes.", "Of these, the runs added for a study of the band edges with spin–orbit coupling (methods run: r²SCAN, r²SCAN+SOC) used 3.7 vCPU-minutes.", "A calculation may also rest on runs that weren't added for it."]}}